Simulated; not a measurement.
{"formula": "Sr4AgZn3", "space_group": "Pmm2", "property": "orbital make-up of the electronic states", "method": {"name": "r²SCAN, with Löwdin's projections of the states", "program": "our DFT code", "known_error": "In our tests on 61 crystals, our DFT code and VASP agreed within 0.05 eV on a centre and 1 point on a share nine times in ten, but another choice of orbitals often changes a share by 10 to 60% of itself, and typically moves a centre by 0.1 eV, or by 0.3 for an early metal's d and 0.7 for a metal's p."}, "notes": ["Our DFT code projects the states on free atoms' orbitals, made orthogonal by Löwdin's method, and our own script averages over energy, so counts and shares are approximate.", "A shell's centre is the mean energy of the middle 80% of its filled states, over all its element's atoms, and its marks are the means around their 10% and 90% points. Its count includes its share of the bonds, so a formally empty shell has one too.", "In our tests against measurement (in arXiv:1505.05245 and arXiv:2007.11150), r²SCAN put the d states of Zn and Cd 1.6 to 3.2 eV too high.", "Energies are from the Fermi level, and states are counted down to −12 eV, or −17 for Zn 3d. A shell may have gaps between its marks, so its centre is a mean and needn't be a level. Weight in a distant band can pull a mark far out, and the centre too.", "Densities of states are of both spins, and are converged to about 5%, except beside narrow peaks and in dips. Those at the Fermi level are averaged over about 0.1 eV, so beside a steep edge they take in its tail.", "The empty d shell of Sr is projected on for the shares, and not for the counts.", "The d shell of Sr is wide enough to take in part of the neighbours' states, so its weight at the Fermi level can be too high."], "caution": "Some of these results are doubtful; see the notes after them.", "values": {"filled_shells": {"Ag 4d": {"electrons_per_atom": 9.9, "centre_eV": -5.14, "lower_mark_eV": -5.5, "upper_mark_eV": -4.9}, "Zn 3d": {"electrons_per_atom": 10.0, "centre_eV": -7.38, "lower_mark_eV": -7.6, "upper_mark_eV": -7.1}}, "states_at_the_fermi_level_per_eV_per_atom": 0.78, "mean_states_per_eV_per_atom_in_ranges_from_the_fermi_level": {"−1.5 to 0 eV": 0.51, "−0.3 to 0 eV": 0.67, "0 to 0.3 eV": 0.88, "0 to 1.5 eV": 0.93}, "shares_at_the_fermi_level_percent": {"Sr 4d": 57, "the rest": 42}, "states_at_the_fermi_level_per_eV_per_atom_of_its_element": {"Sr 4d": 0.89, "Ag 4d": 0.027, "Zn 3d": 0.005}}, "structure": {"cell": {"a": 4.643, "b": 4.581, "c": 11.859}, "sites": [["Sr", "1a", 0, 0, 0], ["Sr", "1b", 0, 0.5, 0.2838], ["Sr", "1c", 0.5, 0, 0.4982], ["Sr", "1d", 0.5, 0.5, 0.7858], ["Ag", "1a", 0, 0, 0.7018], ["Zn", "1b", 0, 0.5, 0.5823], ["Zn", "1c", 0.5, 0, 0.1959], ["Zn", "1d", 0.5, 0.5, 0.0873]], "relaxed_in": "r²SCAN", "starting_structure": "a calculated one from the Alexandria database"}, "ground_state": {"method": "r²SCAN", "program": "our DFT code", "energy_above_hull_meV_per_atom": 5, "magnetic_order": "none"}, "notes_on_the_results": {"notes": ["Within 1.5 eV of the Fermi level the density of states, per eV and atom and averaged over about 0.1 eV, is highest (1.12) at +1.00 eV. Within 1.5 eV of the Fermi level it is lowest (0.40) at the lower end of that range.", "The rest of the states lies in shells that aren't named, such as most elements' outer s, or in no orbital, as between the atoms. At the Fermi level it is so large that the named shells are a poor description. Most metals' empty p shells aren't projected on, so their neighbours' counts and shares take in part of that weight."]}, "run_times": {"this_property": ["Our DFT code, r²SCAN single point with density of states, 2 runs (8 atoms, 192 k-points, 1,176-point k-mesh for the density of states): 44 to 46 s each on 16 vCPUs (AMD EPYC).", "Of these, the runs added for the analysis of the shells (methods run: r²SCAN) used 12 vCPU-minutes.", "Of these, the runs added for the analysis of the Fermi level (methods run: r²SCAN) used 12 vCPU-minutes.", "A calculation may also rest on runs that weren't added for it."]}}